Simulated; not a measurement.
{"formula": "La2AuZn7", "space_group": "P-4m2", "property": "plasma frequency and Fermi velocity", "method": {"name": "r²SCAN", "program": "The DFT code and BoltzTraP2 26.3.1", "known_error": "In our tests on 28 metals, its plasma frequencies missed the measured ones by 13% in the median and were mostly too high, most of all in the magnets Fe and FeSn, at 1.7 and 2.6 times the measured."}, "notes": ["BoltzTraP2 interpolated the bands from 1680 irreducible k-points. The sums over the Fermi surface are at 300 K, without spin–orbit coupling. The plasma frequency is Drude's, unscreened. All electrons are taken to have one mean free path λ, which isn't calculated. Correlations that make electrons heavier are left out."], "values": {"plasma_frequency_eV": 4.35, "rms_fermi_velocity_1e5_m_per_s": 4.21, "resistivity_times_mean_free_path_1e-16_ohm_m2": 12.1, "lowest_plasma_frequency_eV": 3.57, "highest_plasma_frequency_eV": 4.69, "resistivity_times_mean_free_path_along_best_axis_1e-16_ohm_m2": 10.2, "resistivity_times_mean_free_path_along_worst_axis_1e-16_ohm_m2": 19.5}, "structure": {"cell": {"a": 4.39, "c": 10.209}, "sites": [["La", "2g", 0, 0.5, 0.2522], ["Au", "1a", 0, 0, 0], ["Zn", "1b", 0.5, 0.5, 0], ["Zn", "1c", 0.5, 0.5, 0.5], ["Zn", "1d", 0, 0, 0.5], ["Zn", "2g", 0, 0.5, 0.6251], ["Zn", "2g", 0, 0.5, 0.8659]], "relaxed_in": "r²SCAN", "starting_structure": "a calculated one from the Alexandria database"}, "ground_state": {"method": "r²SCAN", "program": "dft", "energy_above_hull_meV_per_atom": 33, "magnetic_order": "none"}, "notes_on_the_results": {"notes": ["The plasma frequency is 4.69 eV in the ab plane and 3.57 along c, with a root mean square of 4.35. On their own k-mesh, these sums have 0.80 states per eV and atom at the Fermi level.", "The resistivity times λ is 10.2 × 10⁻¹⁶ Ω m² in the ab plane and 19.5 along c, with a harmonic mean of 12.1."]}, "run_times": {"this_property": ["r²SCAN single point with band energies (10 atoms, 256 k-points, bands at 50 k-points): 26 s on 4 vCPUs (AMD EPYC).", "r²SCAN single point with band energies, 9 runs (10 atoms, 256 k-points): from 13 s (bands at 115 k-points) to 37 s (bands at 840 k-points) on 16 vCPUs (AMD EPYC), summing to 4.2 min.", "BoltzTraP2, band interpolation and Boltzmann transport, 5 runs (10 atoms, 8 bands): from 4 s (115 irreducible k-points) to 23 s (1,680 irreducible k-points) on 4 vCPUs (AMD EPYC), summing to 45 s.", "Together these used 72 vCPU-minutes."]}}